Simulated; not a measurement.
{"series": "XPS shifts: added H atoms in amorphous InGaZnO₄", "what_changes": "the rate at which its melt was cooled, of whose effect the cells' later ageing undoes a part", "about": "These values are gathered from the members' own records, and the series may have further members that aren't given here. A pair of members is compared in the methods that have both. The methods disagree on it if two put it in opposite orders, each by more than any stated margin, and it's otherwise too close to tell if one is within that margin. Signs are counted likewise. A percentage is null where the mean size is within the margin. Agreement between methods doesn't show that they're right.", "quantities": [{"quantity": "the mean over a film of the Ga 2p shift of a metal with a share of the trapped electrons at charge −1 (with two electrons trapped on metals), with the hole, in eV", "methods_and_checks": ["Plane-wave PAW DFT in VASP 6.6.1, with the potentials In_d, Ga_d_GW, Zn, O and H, at 450 eV, in a periodic amorphous cell of about 72 metal atoms, made self-consistent at the one k-point (¼, ¼, ¼). Each run begins with a rough one in PBEsol, which in a charged cell gives a BRMIX warning, as it starts from neutral atoms. Every run is a single point at a structure that r²SCAN relaxed in our DFT code, in a cell that a learned potential had quenched. A defect's structure is a minimum from a search about one site. It needn't be the lowest there, nor its charge the stable one. The cell has one defect for about 100 O, and a uniform background cancels any charge. Its O are matched to the perfect film's by the least movement, which also names any vacant site, and a distance from the defect is from the nearest of that site and its H. r²SCAN and LAK are meta-GGAs, and HSE06 is a screened hybrid. A shift is a core electron's binding energy, as XPS sees it, less its element's mean in the perfect cell. An initial-state shift has no hole, and is that of the depth of r²SCAN's 1s level, for the metals too. A shift with the hole comes from the cost in total energy of taking an electron from one atom's O 1s, In 3d, Ga 2p or Zn 2p shell and out of the cell, while the valence electrons relax, without spin, and the atoms and the other core electrons are held. That cost less the 1s level's depth is set against its mean over eight O, or two atoms of that metal, drawn at random from the perfect cell, and the difference is added to the initial-state shift. A defect's cell is aligned with the perfect one on the levels of the half of the atoms that lie furthest from the defect. The atoms described are any hydroxyl's O, the nearest metal to any H on metal and, where electrons are trapped, the nearby metal or pair of metals whose spheres gain most s electrons in r²SCAN. Beside an H, those must also match the metals that hold the electrons in our DFT code. If that leaves no O or no metal, the most changed one is added, which is that within 4 Å whose 1s level the defect moves most, up or down. In, Ga and Zn count as bonded to O within 2.65, 2.35 and 2.5 Å, and to H within 2.45, 2.2 and 2.25, and H to O within 1.3. An initial-state shift can have the wrong sign beside a defect: in our first 450 or so defects, r²SCAN's hole added 0.4 to 1.0 eV at a hydroxyl, and took 0.3 to 1.0 eV from a metal with trapped electrons, 0.2 ± 0.1 from a hydride's metal and 0.1 ± 0.2 from an O beside a vacancy. Beside a charged defect that was alone, with no free carriers, the shifts would be roughly 0.2 eV higher for each positive charge and lower for each negative one, which can be 100% of them, and that isn't added. The few drawn atoms leave the zero of the shifts with a hole unsure by about 0.04 eV, or 8% of a shift of 0.5 eV. In five defects' cells, a cutoff of 600 eV or four k-points moved r²SCAN's shifts by at most 0.01 eV, or 2% of their mean size. Between gases, such shifts were within about 5% of those of PySCF with all electrons, though each metal had only two or three gases. No larger cell was tried, and no second code has repeated a film. Against hydroxyls' measured O 1s shifts in eight crystalline hydroxides and oxyhydroxides, r²SCAN's were 14% (0.16 eV) off on average, mostly too small, which passes our bar of 25%. LAK's and HSE06's were 12% off. In amorphous InGaZnO₄, ZnGa₂O₄ and ZnAl₂O₄, seven separations of O 1s from a metal's line, less the same in that metal's own oxide, were 92% (0.23 eV) off in r²SCAN, which misses that bar, though the sources themselves scatter by 0.1 to 0.3 eV. The shifts of metal–metal bonds in GaSe and InSe had the right sign and were 33% too small, but are too few for a test. No shift at a vacancy or a hydride was checked. Sites with no such form, which can be most of them, give no value. Two sites that lead to one form count once, and a quantity is over those that have it in all its methods. The methods share their atoms, so they can agree on a difference that is only the sample's scatter."], "members": [{"member": "cooled at 3 K/ps", "note": "Over 11 values, with a standard error of about 0.09. In 3, the form is shallow in r²SCAN, and may ionise in a larger cell. In 8, the form leaves a lasting rearrangement of the film. In 11, the form is of a sort that in HSE06 is almost never as stable as charge +1, except in Ga-rich films with no In. In 1, the form lies over another that a wider search found at its site.", "r²SCAN": -0.45, "LAK": -0.49, "HSE06": -0.49}, {"member": "cooled at 10 K/ps", "note": "Over 18 values, with a standard error of about 0.06. In 5, the form lies over another that a wider search found at its site. In 18, the form is of a sort that in HSE06 is almost never as stable as charge +1, except in Ga-rich films with no In. In 9, the form leaves a lasting rearrangement of the film. In 5, the form is shallow in r²SCAN, and may ionise in a larger cell.", "r²SCAN": -0.53, "LAK": -0.58, "HSE06": -0.59}, {"member": "cooled at 270 K/ps", "note": "Over 8 values, with a standard error of about 0.10. In 8, the form is of a sort that in HSE06 is almost never as stable as charge +1, except in Ga-rich films with no In. In 4, the form leaves a lasting rearrangement of the film.", "r²SCAN": -0.31, "LAK": -0.35, "HSE06": -0.35}], "agreement": {"all methods": {"on_each_member's_sign": {"agree": 3, "disagree": 0}, "on_each_pair's_order": {"agree": 1, "disagree": 0, "too_close_to_tell": 2}}, "LAK against r²SCAN": {"on_each_member's_sign": {"agree": 3, "disagree": 0}, "on_each_pair's_order": {"agree": 1, "disagree": 0, "too_close_to_tell": 2}, "mean_difference": -0.0433, "mean_absolute_difference_as_percent_of_the_mean_size": 10.1, "mean_absolute_difference_in_changes_between_members_as_percent_of_their_mean_size": 4.5}, "HSE06 against r²SCAN": {"on_each_member's_sign": {"agree": 3, "disagree": 0}, "on_each_pair's_order": {"agree": 1, "disagree": 0, "too_close_to_tell": 2}, "mean_difference": -0.0467, "mean_absolute_difference_as_percent_of_the_mean_size": 10.9, "mean_absolute_difference_in_changes_between_members_as_percent_of_their_mean_size": 9.1}}}, {"quantity": "the mean over a film of the Ga 2p shift of the most changed metal within 4 Å at charge +1, with the hole, in eV", "methods_and_checks": ["Plane-wave PAW DFT in VASP 6.6.1, with the potentials In_d, Ga_d_GW, Zn, O and H, at 450 eV, in a periodic amorphous cell of about 72 metal atoms, made self-consistent at the one k-point (¼, ¼, ¼). Each run begins with a rough one in PBEsol, which in a charged cell gives a BRMIX warning, as it starts from neutral atoms. Every run is a single point at a structure that r²SCAN relaxed in our DFT code, in a cell that a learned potential had quenched. A defect's structure is a minimum from a search about one site. It needn't be the lowest there, nor its charge the stable one. The cell has one defect for about 100 O, and a uniform background cancels any charge. Its O are matched to the perfect film's by the least movement, which also names any vacant site, and a distance from the defect is from the nearest of that site and its H. r²SCAN and LAK are meta-GGAs, and HSE06 is a screened hybrid. A shift is a core electron's binding energy, as XPS sees it, less its element's mean in the perfect cell. An initial-state shift has no hole, and is that of the depth of r²SCAN's 1s level, for the metals too. A shift with the hole comes from the cost in total energy of taking an electron from one atom's O 1s, In 3d, Ga 2p or Zn 2p shell and out of the cell, while the valence electrons relax, without spin, and the atoms and the other core electrons are held. That cost less the 1s level's depth is set against its mean over eight O, or two atoms of that metal, drawn at random from the perfect cell, and the difference is added to the initial-state shift. A defect's cell is aligned with the perfect one on the levels of the half of the atoms that lie furthest from the defect. The atoms described are any hydroxyl's O, the nearest metal to any H on metal and, where electrons are trapped, the nearby metal or pair of metals whose spheres gain most s electrons in r²SCAN. Beside an H, those must also match the metals that hold the electrons in our DFT code. If that leaves no O or no metal, the most changed one is added, which is that within 4 Å whose 1s level the defect moves most, up or down. In, Ga and Zn count as bonded to O within 2.65, 2.35 and 2.5 Å, and to H within 2.45, 2.2 and 2.25, and H to O within 1.3. An initial-state shift can have the wrong sign beside a defect: in our first 450 or so defects, r²SCAN's hole added 0.4 to 1.0 eV at a hydroxyl, and took 0.3 to 1.0 eV from a metal with trapped electrons, 0.2 ± 0.1 from a hydride's metal and 0.1 ± 0.2 from an O beside a vacancy. Beside a charged defect that was alone, with no free carriers, the shifts would be roughly 0.2 eV higher for each positive charge and lower for each negative one, which can be 100% of them, and that isn't added. The few drawn atoms leave the zero of the shifts with a hole unsure by about 0.04 eV, or 8% of a shift of 0.5 eV. In five defects' cells, a cutoff of 600 eV or four k-points moved r²SCAN's shifts by at most 0.01 eV, or 2% of their mean size. Between gases, such shifts were within about 5% of those of PySCF with all electrons, though each metal had only two or three gases. No larger cell was tried, and no second code has repeated a film. Against hydroxyls' measured O 1s shifts in eight crystalline hydroxides and oxyhydroxides, r²SCAN's were 14% (0.16 eV) off on average, mostly too small, which passes our bar of 25%. LAK's and HSE06's were 12% off. In amorphous InGaZnO₄, ZnGa₂O₄ and ZnAl₂O₄, seven separations of O 1s from a metal's line, less the same in that metal's own oxide, were 92% (0.23 eV) off in r²SCAN, which misses that bar, though the sources themselves scatter by 0.1 to 0.3 eV. The shifts of metal–metal bonds in GaSe and InSe had the right sign and were 33% too small, but are too few for a test. No shift at a vacancy or a hydride was checked. Sites with no such form, which can be most of them, give no value. Two sites that lead to one form count once, and a quantity is over those that have it in all its methods. The methods share their atoms, so they can agree on a difference that is only the sample's scatter."], "members": [{"member": "cooled at 3 K/ps", "note": "Over 8 values, with a standard error of about 0.12. In 2, the form leaves a lasting rearrangement of the film. In 1, the form lies over another that a wider search found at its site.", "r²SCAN": 0.02, "LAK": 0.03, "HSE06": 0.04}, {"member": "cooled at 10 K/ps", "note": "Over 26 values, with a standard error of about 0.05. In 8, the form leaves a lasting rearrangement of the film. In 4, the form lies over another that a wider search found at its site.", "r²SCAN": 0.28, "LAK": 0.28, "HSE06": 0.3}, {"member": "cooled at 270 K/ps", "note": "Over 14 values, with a standard error of about 0.06. In 2, the form lies over another that a wider search found at its site. In 1, the form leaves a lasting rearrangement of the film.", "r²SCAN": 0.35, "LAK": 0.36, "HSE06": 0.35}], "agreement": {"margin": 0.16, "all methods": {"on_each_member's_sign": {"agree": 2, "disagree": 0, "too_close_to_tell": 1}, "on_each_pair's_order": {"agree": 2, "disagree": 0, "too_close_to_tell": 1}}, "LAK against r²SCAN": {"on_each_member's_sign": {"agree": 2, "disagree": 0, "too_close_to_tell": 1}, "on_each_pair's_order": {"agree": 2, "disagree": 0, "too_close_to_tell": 1}, "mean_difference": 0.00667, "mean_absolute_difference_as_percent_of_the_mean_size": 3.1, "mean_absolute_difference_in_changes_between_members_as_percent_of_their_mean_size": 3.0}, "HSE06 against r²SCAN": {"on_each_member's_sign": {"agree": 2, "disagree": 0, "too_close_to_tell": 1}, "on_each_pair's_order": {"agree": 2, "disagree": 0, "too_close_to_tell": 1}, "mean_difference": 0.0133, "mean_absolute_difference_as_percent_of_the_mean_size": 6.2, "mean_absolute_difference_in_changes_between_members_as_percent_of_their_mean_size": 6.1}}}, {"quantity": "the mean over a film of the Ga 2p shift of the nearest metal to an H on metal at charge −1, with the hole, in eV", "methods_and_checks": ["Plane-wave PAW DFT in VASP 6.6.1, with the potentials In_d, Ga_d_GW, Zn, O and H, at 450 eV, in a periodic amorphous cell of about 72 metal atoms, made self-consistent at the one k-point (¼, ¼, ¼). Each run begins with a rough one in PBEsol, which in a charged cell gives a BRMIX warning, as it starts from neutral atoms. Every run is a single point at a structure that r²SCAN relaxed in our DFT code, in a cell that a learned potential had quenched. A defect's structure is a minimum from a search about one site. It needn't be the lowest there, nor its charge the stable one. The cell has one defect for about 100 O, and a uniform background cancels any charge. Its O are matched to the perfect film's by the least movement, which also names any vacant site, and a distance from the defect is from the nearest of that site and its H. r²SCAN and LAK are meta-GGAs, and HSE06 is a screened hybrid. A shift is a core electron's binding energy, as XPS sees it, less its element's mean in the perfect cell. An initial-state shift has no hole, and is that of the depth of r²SCAN's 1s level, for the metals too. A shift with the hole comes from the cost in total energy of taking an electron from one atom's O 1s, In 3d, Ga 2p or Zn 2p shell and out of the cell, while the valence electrons relax, without spin, and the atoms and the other core electrons are held. That cost less the 1s level's depth is set against its mean over eight O, or two atoms of that metal, drawn at random from the perfect cell, and the difference is added to the initial-state shift. A defect's cell is aligned with the perfect one on the levels of the half of the atoms that lie furthest from the defect. The atoms described are any hydroxyl's O, the nearest metal to any H on metal and, where electrons are trapped, the nearby metal or pair of metals whose spheres gain most s electrons in r²SCAN. Beside an H, those must also match the metals that hold the electrons in our DFT code. If that leaves no O or no metal, the most changed one is added, which is that within 4 Å whose 1s level the defect moves most, up or down. In, Ga and Zn count as bonded to O within 2.65, 2.35 and 2.5 Å, and to H within 2.45, 2.2 and 2.25, and H to O within 1.3. An initial-state shift can have the wrong sign beside a defect: in our first 450 or so defects, r²SCAN's hole added 0.4 to 1.0 eV at a hydroxyl, and took 0.3 to 1.0 eV from a metal with trapped electrons, 0.2 ± 0.1 from a hydride's metal and 0.1 ± 0.2 from an O beside a vacancy. Beside a charged defect that was alone, with no free carriers, the shifts would be roughly 0.2 eV higher for each positive charge and lower for each negative one, which can be 100% of them, and that isn't added. The few drawn atoms leave the zero of the shifts with a hole unsure by about 0.04 eV, or 8% of a shift of 0.5 eV. In five defects' cells, a cutoff of 600 eV or four k-points moved r²SCAN's shifts by at most 0.01 eV, or 2% of their mean size. Between gases, such shifts were within about 5% of those of PySCF with all electrons, though each metal had only two or three gases. No larger cell was tried, and no second code has repeated a film. Against hydroxyls' measured O 1s shifts in eight crystalline hydroxides and oxyhydroxides, r²SCAN's were 14% (0.16 eV) off on average, mostly too small, which passes our bar of 25%. LAK's and HSE06's were 12% off. In amorphous InGaZnO₄, ZnGa₂O₄ and ZnAl₂O₄, seven separations of O 1s from a metal's line, less the same in that metal's own oxide, were 92% (0.23 eV) off in r²SCAN, which misses that bar, though the sources themselves scatter by 0.1 to 0.3 eV. The shifts of metal–metal bonds in GaSe and InSe had the right sign and were 33% too small, but are too few for a test. No shift at a vacancy or a hydride was checked. Sites with no such form, which can be most of them, give no value. Two sites that lead to one form count once, and a quantity is over those that have it in all its methods. The methods share their atoms, so they can agree on a difference that is only the sample's scatter."], "members": [{"member": "cooled at 3 K/ps", "note": "Over 7 values, with a standard error of about 0.05. In 7, the form is of a sort that usually isn't the lowest at this charge. In 2, the form leaves a lasting rearrangement of the film."}, {"member": "cooled at 10 K/ps", "note": "Over 18 values, with a standard error of about 0.06. In 18, the form is of a sort that usually isn't the lowest at this charge. In 3, the form relaxes to another structure in HSE06. In 5, the form leaves a lasting rearrangement of the film. In 2, the form lies over another that a wider search found at its site."}, {"member": "cooled at 270 K/ps", "note": "Over 12 values, with a standard error of about 0.07. In 2, the form leaves a lasting rearrangement of the film. In 12, the form is of a sort that usually isn't the lowest at this charge.", "r²SCAN": -0.29, "LAK": -0.29, "HSE06": -0.33}]}, {"quantity": "the mean over a film of the In 3d shift of a metal with a share of the trapped electrons at charge −1 (with two electrons trapped on metals), with the hole, in eV", "methods_and_checks": ["Plane-wave PAW DFT in VASP 6.6.1, with the potentials In_d, Ga_d_GW, Zn, O and H, at 450 eV, in a periodic amorphous cell of about 72 metal atoms, made self-consistent at the one k-point (¼, ¼, ¼). Each run begins with a rough one in PBEsol, which in a charged cell gives a BRMIX warning, as it starts from neutral atoms. Every run is a single point at a structure that r²SCAN relaxed in our DFT code, in a cell that a learned potential had quenched. A defect's structure is a minimum from a search about one site. It needn't be the lowest there, nor its charge the stable one. The cell has one defect for about 100 O, and a uniform background cancels any charge. Its O are matched to the perfect film's by the least movement, which also names any vacant site, and a distance from the defect is from the nearest of that site and its H. r²SCAN and LAK are meta-GGAs, and HSE06 is a screened hybrid. A shift is a core electron's binding energy, as XPS sees it, less its element's mean in the perfect cell. An initial-state shift has no hole, and is that of the depth of r²SCAN's 1s level, for the metals too. A shift with the hole comes from the cost in total energy of taking an electron from one atom's O 1s, In 3d, Ga 2p or Zn 2p shell and out of the cell, while the valence electrons relax, without spin, and the atoms and the other core electrons are held. That cost less the 1s level's depth is set against its mean over eight O, or two atoms of that metal, drawn at random from the perfect cell, and the difference is added to the initial-state shift. A defect's cell is aligned with the perfect one on the levels of the half of the atoms that lie furthest from the defect. The atoms described are any hydroxyl's O, the nearest metal to any H on metal and, where electrons are trapped, the nearby metal or pair of metals whose spheres gain most s electrons in r²SCAN. Beside an H, those must also match the metals that hold the electrons in our DFT code. If that leaves no O or no metal, the most changed one is added, which is that within 4 Å whose 1s level the defect moves most, up or down. In, Ga and Zn count as bonded to O within 2.65, 2.35 and 2.5 Å, and to H within 2.45, 2.2 and 2.25, and H to O within 1.3. An initial-state shift can have the wrong sign beside a defect: in our first 450 or so defects, r²SCAN's hole added 0.4 to 1.0 eV at a hydroxyl, and took 0.3 to 1.0 eV from a metal with trapped electrons, 0.2 ± 0.1 from a hydride's metal and 0.1 ± 0.2 from an O beside a vacancy. Beside a charged defect that was alone, with no free carriers, the shifts would be roughly 0.2 eV higher for each positive charge and lower for each negative one, which can be 100% of them, and that isn't added. The few drawn atoms leave the zero of the shifts with a hole unsure by about 0.04 eV, or 8% of a shift of 0.5 eV. In five defects' cells, a cutoff of 600 eV or four k-points moved r²SCAN's shifts by at most 0.01 eV, or 2% of their mean size. Between gases, such shifts were within about 5% of those of PySCF with all electrons, though each metal had only two or three gases. No larger cell was tried, and no second code has repeated a film. Against hydroxyls' measured O 1s shifts in eight crystalline hydroxides and oxyhydroxides, r²SCAN's were 14% (0.16 eV) off on average, mostly too small, which passes our bar of 25%. LAK's and HSE06's were 12% off. In amorphous InGaZnO₄, ZnGa₂O₄ and ZnAl₂O₄, seven separations of O 1s from a metal's line, less the same in that metal's own oxide, were 92% (0.23 eV) off in r²SCAN, which misses that bar, though the sources themselves scatter by 0.1 to 0.3 eV. The shifts of metal–metal bonds in GaSe and InSe had the right sign and were 33% too small, but are too few for a test. No shift at a vacancy or a hydride was checked. Sites with no such form, which can be most of them, give no value. Two sites that lead to one form count once, and a quantity is over those that have it in all its methods. The methods share their atoms, so they can agree on a difference that is only the sample's scatter."], "members": [{"member": "cooled at 3 K/ps", "note": "Over 33 values, with a standard error of about 0.06. In 19, the form leaves a lasting rearrangement of the film. In 33, the form is of a sort that in HSE06 is almost never as stable as charge +1, except in Ga-rich films with no In. In 17, the form is shallow in r²SCAN, and may ionise in a larger cell. In 7, the form lies over another that a wider search found at its site. In 1, the form relaxes to another structure in HSE06.", "r²SCAN": -0.5, "LAK": -0.5, "HSE06": -0.58}, {"member": "cooled at 10 K/ps", "note": "Over 68 values, with a standard error of about 0.04. In 32, the form is shallow in r²SCAN, and may ionise in a larger cell. In 48, the form leaves a lasting rearrangement of the film. In 15, the form lies over another that a wider search found at its site. In 68, the form is of a sort that in HSE06 is almost never as stable as charge +1, except in Ga-rich films with no In. In 6, the form relaxes to another structure in HSE06.", "r²SCAN": -0.45, "LAK": -0.46, "HSE06": -0.53}, {"member": "cooled at 270 K/ps", "note": "Over 38 values, with a standard error of about 0.04. In 17, the form is shallow in r²SCAN, and may ionise in a larger cell. In 38, the form is of a sort that in HSE06 is almost never as stable as charge +1, except in Ga-rich films with no In. In 18, the form leaves a lasting rearrangement of the film. In 6, the form lies over another that a wider search found at its site. In 2, the form relaxes to another structure in HSE06.", "r²SCAN": -0.42, "LAK": -0.43, "HSE06": -0.5}], "agreement": {"margin": 0.08, "all methods": {"on_each_member's_sign": {"agree": 3, "disagree": 0}, "on_each_pair's_order": {"agree": 0, "disagree": 0, "too_close_to_tell": 3}}, "LAK against r²SCAN": {"on_each_member's_sign": {"agree": 3, "disagree": 0}, "on_each_pair's_order": {"agree": 0, "disagree": 0, "too_close_to_tell": 3}, "mean_difference": -0.00667, "mean_absolute_difference_as_percent_of_the_mean_size": 1.5, "mean_absolute_difference_in_changes_between_members_as_percent_of_their_mean_size": null}, "HSE06 against r²SCAN": {"on_each_member's_sign": {"agree": 3, "disagree": 0}, "on_each_pair's_order": {"agree": 0, "disagree": 0, "too_close_to_tell": 3}, "mean_difference": -0.08, "mean_absolute_difference_as_percent_of_the_mean_size": 17.5, "mean_absolute_difference_in_changes_between_members_as_percent_of_their_mean_size": null}}}, {"quantity": "the mean over a film of the In 3d shift of the most changed metal within 4 Å at charge +1, with the hole, in eV", "methods_and_checks": ["Plane-wave PAW DFT in VASP 6.6.1, with the potentials In_d, Ga_d_GW, Zn, O and H, at 450 eV, in a periodic amorphous cell of about 72 metal atoms, made self-consistent at the one k-point (¼, ¼, ¼). Each run begins with a rough one in PBEsol, which in a charged cell gives a BRMIX warning, as it starts from neutral atoms. Every run is a single point at a structure that r²SCAN relaxed in our DFT code, in a cell that a learned potential had quenched. A defect's structure is a minimum from a search about one site. It needn't be the lowest there, nor its charge the stable one. The cell has one defect for about 100 O, and a uniform background cancels any charge. Its O are matched to the perfect film's by the least movement, which also names any vacant site, and a distance from the defect is from the nearest of that site and its H. r²SCAN and LAK are meta-GGAs, and HSE06 is a screened hybrid. A shift is a core electron's binding energy, as XPS sees it, less its element's mean in the perfect cell. An initial-state shift has no hole, and is that of the depth of r²SCAN's 1s level, for the metals too. A shift with the hole comes from the cost in total energy of taking an electron from one atom's O 1s, In 3d, Ga 2p or Zn 2p shell and out of the cell, while the valence electrons relax, without spin, and the atoms and the other core electrons are held. That cost less the 1s level's depth is set against its mean over eight O, or two atoms of that metal, drawn at random from the perfect cell, and the difference is added to the initial-state shift. A defect's cell is aligned with the perfect one on the levels of the half of the atoms that lie furthest from the defect. The atoms described are any hydroxyl's O, the nearest metal to any H on metal and, where electrons are trapped, the nearby metal or pair of metals whose spheres gain most s electrons in r²SCAN. Beside an H, those must also match the metals that hold the electrons in our DFT code. If that leaves no O or no metal, the most changed one is added, which is that within 4 Å whose 1s level the defect moves most, up or down. In, Ga and Zn count as bonded to O within 2.65, 2.35 and 2.5 Å, and to H within 2.45, 2.2 and 2.25, and H to O within 1.3. An initial-state shift can have the wrong sign beside a defect: in our first 450 or so defects, r²SCAN's hole added 0.4 to 1.0 eV at a hydroxyl, and took 0.3 to 1.0 eV from a metal with trapped electrons, 0.2 ± 0.1 from a hydride's metal and 0.1 ± 0.2 from an O beside a vacancy. Beside a charged defect that was alone, with no free carriers, the shifts would be roughly 0.2 eV higher for each positive charge and lower for each negative one, which can be 100% of them, and that isn't added. The few drawn atoms leave the zero of the shifts with a hole unsure by about 0.04 eV, or 8% of a shift of 0.5 eV. In five defects' cells, a cutoff of 600 eV or four k-points moved r²SCAN's shifts by at most 0.01 eV, or 2% of their mean size. Between gases, such shifts were within about 5% of those of PySCF with all electrons, though each metal had only two or three gases. No larger cell was tried, and no second code has repeated a film. Against hydroxyls' measured O 1s shifts in eight crystalline hydroxides and oxyhydroxides, r²SCAN's were 14% (0.16 eV) off on average, mostly too small, which passes our bar of 25%. LAK's and HSE06's were 12% off. In amorphous InGaZnO₄, ZnGa₂O₄ and ZnAl₂O₄, seven separations of O 1s from a metal's line, less the same in that metal's own oxide, were 92% (0.23 eV) off in r²SCAN, which misses that bar, though the sources themselves scatter by 0.1 to 0.3 eV. The shifts of metal–metal bonds in GaSe and InSe had the right sign and were 33% too small, but are too few for a test. No shift at a vacancy or a hydride was checked. Sites with no such form, which can be most of them, give no value. Two sites that lead to one form count once, and a quantity is over those that have it in all its methods. The methods share their atoms, so they can agree on a difference that is only the sample's scatter."], "members": [{"member": "cooled at 3 K/ps", "note": "Over 18 values, with a standard error of about 0.06. In 4, the form leaves a lasting rearrangement of the film. In 4, the form lies over another that a wider search found at its site.", "r²SCAN": 0.2, "LAK": 0.21, "HSE06": 0.2}, {"member": "cooled at 10 K/ps", "note": "Over 13 values, with a standard error of about 0.09. In 4, the form leaves a lasting rearrangement of the film. In 1, the form lies over another that a wider search found at its site.", "r²SCAN": 0.11, "HSE06": 0.11}, {"member": "cooled at 270 K/ps", "note": "Over 9 values, with a standard error of about 0.08. In 5, the form leaves a lasting rearrangement of the film. In 2, the form lies over another that a wider search found at its site.", "r²SCAN": 0.28, "LAK": 0.27, "HSE06": 0.28}]}, {"quantity": "the mean over a film of the In 3d shift of the nearest metal to an H on metal at charge −1, with the hole, in eV", "methods_and_checks": ["Plane-wave PAW DFT in VASP 6.6.1, with the potentials In_d, Ga_d_GW, Zn, O and H, at 450 eV, in a periodic amorphous cell of about 72 metal atoms, made self-consistent at the one k-point (¼, ¼, ¼). Each run begins with a rough one in PBEsol, which in a charged cell gives a BRMIX warning, as it starts from neutral atoms. Every run is a single point at a structure that r²SCAN relaxed in our DFT code, in a cell that a learned potential had quenched. A defect's structure is a minimum from a search about one site. It needn't be the lowest there, nor its charge the stable one. The cell has one defect for about 100 O, and a uniform background cancels any charge. Its O are matched to the perfect film's by the least movement, which also names any vacant site, and a distance from the defect is from the nearest of that site and its H. r²SCAN and LAK are meta-GGAs, and HSE06 is a screened hybrid. A shift is a core electron's binding energy, as XPS sees it, less its element's mean in the perfect cell. An initial-state shift has no hole, and is that of the depth of r²SCAN's 1s level, for the metals too. A shift with the hole comes from the cost in total energy of taking an electron from one atom's O 1s, In 3d, Ga 2p or Zn 2p shell and out of the cell, while the valence electrons relax, without spin, and the atoms and the other core electrons are held. That cost less the 1s level's depth is set against its mean over eight O, or two atoms of that metal, drawn at random from the perfect cell, and the difference is added to the initial-state shift. A defect's cell is aligned with the perfect one on the levels of the half of the atoms that lie furthest from the defect. The atoms described are any hydroxyl's O, the nearest metal to any H on metal and, where electrons are trapped, the nearby metal or pair of metals whose spheres gain most s electrons in r²SCAN. Beside an H, those must also match the metals that hold the electrons in our DFT code. If that leaves no O or no metal, the most changed one is added, which is that within 4 Å whose 1s level the defect moves most, up or down. In, Ga and Zn count as bonded to O within 2.65, 2.35 and 2.5 Å, and to H within 2.45, 2.2 and 2.25, and H to O within 1.3. An initial-state shift can have the wrong sign beside a defect: in our first 450 or so defects, r²SCAN's hole added 0.4 to 1.0 eV at a hydroxyl, and took 0.3 to 1.0 eV from a metal with trapped electrons, 0.2 ± 0.1 from a hydride's metal and 0.1 ± 0.2 from an O beside a vacancy. Beside a charged defect that was alone, with no free carriers, the shifts would be roughly 0.2 eV higher for each positive charge and lower for each negative one, which can be 100% of them, and that isn't added. The few drawn atoms leave the zero of the shifts with a hole unsure by about 0.04 eV, or 8% of a shift of 0.5 eV. In five defects' cells, a cutoff of 600 eV or four k-points moved r²SCAN's shifts by at most 0.01 eV, or 2% of their mean size. Between gases, such shifts were within about 5% of those of PySCF with all electrons, though each metal had only two or three gases. No larger cell was tried, and no second code has repeated a film. Against hydroxyls' measured O 1s shifts in eight crystalline hydroxides and oxyhydroxides, r²SCAN's were 14% (0.16 eV) off on average, mostly too small, which passes our bar of 25%. LAK's and HSE06's were 12% off. In amorphous InGaZnO₄, ZnGa₂O₄ and ZnAl₂O₄, seven separations of O 1s from a metal's line, less the same in that metal's own oxide, were 92% (0.23 eV) off in r²SCAN, which misses that bar, though the sources themselves scatter by 0.1 to 0.3 eV. The shifts of metal–metal bonds in GaSe and InSe had the right sign and were 33% too small, but are too few for a test. No shift at a vacancy or a hydride was checked. Sites with no such form, which can be most of them, give no value. Two sites that lead to one form count once, and a quantity is over those that have it in all its methods. The methods share their atoms, so they can agree on a difference that is only the sample's scatter."], "members": [{"member": "cooled at 3 K/ps", "note": "Over 8 values, with a standard error of about 0.11. In 7, the form leaves a lasting rearrangement of the film. In 8, the form is of a sort that usually isn't the lowest at this charge."}, {"member": "cooled at 10 K/ps", "note": "Over 17 values, with a standard error of about 0.05. In 1, the form lies over another that a wider search found at its site. In 17, the form is of a sort that usually isn't the lowest at this charge. In 8, the form leaves a lasting rearrangement of the film.", "r²SCAN": -0.05, "LAK": -0.04, "HSE06": -0.06}, {"member": "cooled at 270 K/ps", "note": "Over 6 values, with a standard error of about 0.13. In 6, the form is of a sort that usually isn't the lowest at this charge. In 2, the form leaves a lasting rearrangement of the film.", "r²SCAN": -0.05, "LAK": -0.05, "HSE06": -0.08}]}, {"quantity": "the mean over a film of the O 1s shift of a hydroxyl's O at charge +1, with the hole, in eV", "methods_and_checks": ["Plane-wave PAW DFT in VASP 6.6.1, with the potentials In_d, Ga_d_GW, Zn, O and H, at 450 eV, in a periodic amorphous cell of about 72 metal atoms, made self-consistent at the one k-point (¼, ¼, ¼). Each run begins with a rough one in PBEsol, which in a charged cell gives a BRMIX warning, as it starts from neutral atoms. Every run is a single point at a structure that r²SCAN relaxed in our DFT code, in a cell that a learned potential had quenched. A defect's structure is a minimum from a search about one site. It needn't be the lowest there, nor its charge the stable one. The cell has one defect for about 100 O, and a uniform background cancels any charge. Its O are matched to the perfect film's by the least movement, which also names any vacant site, and a distance from the defect is from the nearest of that site and its H. r²SCAN and LAK are meta-GGAs, and HSE06 is a screened hybrid. A shift is a core electron's binding energy, as XPS sees it, less its element's mean in the perfect cell. An initial-state shift has no hole, and is that of the depth of r²SCAN's 1s level, for the metals too. A shift with the hole comes from the cost in total energy of taking an electron from one atom's O 1s, In 3d, Ga 2p or Zn 2p shell and out of the cell, while the valence electrons relax, without spin, and the atoms and the other core electrons are held. That cost less the 1s level's depth is set against its mean over eight O, or two atoms of that metal, drawn at random from the perfect cell, and the difference is added to the initial-state shift. A defect's cell is aligned with the perfect one on the levels of the half of the atoms that lie furthest from the defect. The atoms described are any hydroxyl's O, the nearest metal to any H on metal and, where electrons are trapped, the nearby metal or pair of metals whose spheres gain most s electrons in r²SCAN. Beside an H, those must also match the metals that hold the electrons in our DFT code. If that leaves no O or no metal, the most changed one is added, which is that within 4 Å whose 1s level the defect moves most, up or down. In, Ga and Zn count as bonded to O within 2.65, 2.35 and 2.5 Å, and to H within 2.45, 2.2 and 2.25, and H to O within 1.3. An initial-state shift can have the wrong sign beside a defect: in our first 450 or so defects, r²SCAN's hole added 0.4 to 1.0 eV at a hydroxyl, and took 0.3 to 1.0 eV from a metal with trapped electrons, 0.2 ± 0.1 from a hydride's metal and 0.1 ± 0.2 from an O beside a vacancy. Beside a charged defect that was alone, with no free carriers, the shifts would be roughly 0.2 eV higher for each positive charge and lower for each negative one, which can be 100% of them, and that isn't added. The few drawn atoms leave the zero of the shifts with a hole unsure by about 0.04 eV, or 8% of a shift of 0.5 eV. In five defects' cells, a cutoff of 600 eV or four k-points moved r²SCAN's shifts by at most 0.01 eV, or 2% of their mean size. Between gases, such shifts were within about 5% of those of PySCF with all electrons, though each metal had only two or three gases. No larger cell was tried, and no second code has repeated a film. Against hydroxyls' measured O 1s shifts in eight crystalline hydroxides and oxyhydroxides, r²SCAN's were 14% (0.16 eV) off on average, mostly too small, which passes our bar of 25%. LAK's and HSE06's were 12% off. In amorphous InGaZnO₄, ZnGa₂O₄ and ZnAl₂O₄, seven separations of O 1s from a metal's line, less the same in that metal's own oxide, were 92% (0.23 eV) off in r²SCAN, which misses that bar, though the sources themselves scatter by 0.1 to 0.3 eV. The shifts of metal–metal bonds in GaSe and InSe had the right sign and were 33% too small, but are too few for a test. No shift at a vacancy or a hydride was checked. Sites with no such form, which can be most of them, give no value. Two sites that lead to one form count once, and a quantity is over those that have it in all its methods. The methods share their atoms, so they can agree on a difference that is only the sample's scatter."], "members": [{"member": "cooled at 3 K/ps", "note": "Over 33 values, with a standard error of about 0.05. In 12, the form leaves a lasting rearrangement of the film. In 5, the form lies over another that a wider search found at its site.", "r²SCAN": 1.26, "LAK": 1.39, "HSE06": 1.27}, {"member": "cooled at 10 K/ps", "note": "Over 66 values, with a standard error of about 0.05. In 13, the form lies over another that a wider search found at its site. In 21, the form leaves a lasting rearrangement of the film. In 1, the form relaxes to another structure in HSE06.", "r²SCAN": 1.4, "LAK": 1.53, "HSE06": 1.41}, {"member": "cooled at 270 K/ps", "note": "Over 36 values, with a standard error of about 0.08. In 8, the form lies over another that a wider search found at its site. In 10, the form leaves a lasting rearrangement of the film.", "r²SCAN": 1.58, "LAK": 1.7, "HSE06": 1.6}], "agreement": {"margin": 0.11, "all methods": {"on_each_member's_sign": {"agree": 3, "disagree": 0}, "on_each_pair's_order": {"agree": 3, "disagree": 0}}, "LAK against r²SCAN": {"on_each_member's_sign": {"agree": 3, "disagree": 0}, "on_each_pair's_order": {"agree": 3, "disagree": 0}, "mean_difference": 0.127, "mean_absolute_difference_as_percent_of_the_mean_size": 9.0, "mean_absolute_difference_in_changes_between_members_as_percent_of_their_mean_size": 3.1}, "HSE06 against r²SCAN": {"on_each_member's_sign": {"agree": 3, "disagree": 0}, "on_each_pair's_order": {"agree": 3, "disagree": 0}, "mean_difference": 0.0133, "mean_absolute_difference_as_percent_of_the_mean_size": 0.9, "mean_absolute_difference_in_changes_between_members_as_percent_of_their_mean_size": 3.1}}}, {"quantity": "the mean over a film of the O 1s shift of a hydroxyl's O at charge −1 (with two electrons trapped on metals), with the hole, in eV", "methods_and_checks": ["Plane-wave PAW DFT in VASP 6.6.1, with the potentials In_d, Ga_d_GW, Zn, O and H, at 450 eV, in a periodic amorphous cell of about 72 metal atoms, made self-consistent at the one k-point (¼, ¼, ¼). Each run begins with a rough one in PBEsol, which in a charged cell gives a BRMIX warning, as it starts from neutral atoms. Every run is a single point at a structure that r²SCAN relaxed in our DFT code, in a cell that a learned potential had quenched. A defect's structure is a minimum from a search about one site. It needn't be the lowest there, nor its charge the stable one. The cell has one defect for about 100 O, and a uniform background cancels any charge. Its O are matched to the perfect film's by the least movement, which also names any vacant site, and a distance from the defect is from the nearest of that site and its H. r²SCAN and LAK are meta-GGAs, and HSE06 is a screened hybrid. A shift is a core electron's binding energy, as XPS sees it, less its element's mean in the perfect cell. An initial-state shift has no hole, and is that of the depth of r²SCAN's 1s level, for the metals too. A shift with the hole comes from the cost in total energy of taking an electron from one atom's O 1s, In 3d, Ga 2p or Zn 2p shell and out of the cell, while the valence electrons relax, without spin, and the atoms and the other core electrons are held. That cost less the 1s level's depth is set against its mean over eight O, or two atoms of that metal, drawn at random from the perfect cell, and the difference is added to the initial-state shift. A defect's cell is aligned with the perfect one on the levels of the half of the atoms that lie furthest from the defect. The atoms described are any hydroxyl's O, the nearest metal to any H on metal and, where electrons are trapped, the nearby metal or pair of metals whose spheres gain most s electrons in r²SCAN. Beside an H, those must also match the metals that hold the electrons in our DFT code. If that leaves no O or no metal, the most changed one is added, which is that within 4 Å whose 1s level the defect moves most, up or down. In, Ga and Zn count as bonded to O within 2.65, 2.35 and 2.5 Å, and to H within 2.45, 2.2 and 2.25, and H to O within 1.3. An initial-state shift can have the wrong sign beside a defect: in our first 450 or so defects, r²SCAN's hole added 0.4 to 1.0 eV at a hydroxyl, and took 0.3 to 1.0 eV from a metal with trapped electrons, 0.2 ± 0.1 from a hydride's metal and 0.1 ± 0.2 from an O beside a vacancy. Beside a charged defect that was alone, with no free carriers, the shifts would be roughly 0.2 eV higher for each positive charge and lower for each negative one, which can be 100% of them, and that isn't added. The few drawn atoms leave the zero of the shifts with a hole unsure by about 0.04 eV, or 8% of a shift of 0.5 eV. In five defects' cells, a cutoff of 600 eV or four k-points moved r²SCAN's shifts by at most 0.01 eV, or 2% of their mean size. Between gases, such shifts were within about 5% of those of PySCF with all electrons, though each metal had only two or three gases. No larger cell was tried, and no second code has repeated a film. Against hydroxyls' measured O 1s shifts in eight crystalline hydroxides and oxyhydroxides, r²SCAN's were 14% (0.16 eV) off on average, mostly too small, which passes our bar of 25%. LAK's and HSE06's were 12% off. In amorphous InGaZnO₄, ZnGa₂O₄ and ZnAl₂O₄, seven separations of O 1s from a metal's line, less the same in that metal's own oxide, were 92% (0.23 eV) off in r²SCAN, which misses that bar, though the sources themselves scatter by 0.1 to 0.3 eV. The shifts of metal–metal bonds in GaSe and InSe had the right sign and were 33% too small, but are too few for a test. No shift at a vacancy or a hydride was checked. Sites with no such form, which can be most of them, give no value. Two sites that lead to one form count once, and a quantity is over those that have it in all its methods. The methods share their atoms, so they can agree on a difference that is only the sample's scatter."], "members": [{"member": "cooled at 3 K/ps", "note": "Over 33 values, with a standard error of about 0.10. In 20, the form leaves a lasting rearrangement of the film. In 33, the form is of a sort that in HSE06 is almost never as stable as charge +1, except in Ga-rich films with no In. In 16, the form is shallow in r²SCAN, and may ionise in a larger cell. In 7, the form lies over another that a wider search found at its site. In 1, the form relaxes to another structure in HSE06.", "r²SCAN": 1.07, "LAK": 1.18, "HSE06": 1.05}, {"member": "cooled at 10 K/ps", "note": "Over 64 values, with a standard error of about 0.06. In 30, the form is shallow in r²SCAN, and may ionise in a larger cell. In 41, the form leaves a lasting rearrangement of the film. In 15, the form lies over another that a wider search found at its site. In 64, the form is of a sort that in HSE06 is almost never as stable as charge +1, except in Ga-rich films with no In. In 4, the form relaxes to another structure in HSE06.", "r²SCAN": 1.1, "LAK": 1.21, "HSE06": 1.08}, {"member": "cooled at 270 K/ps", "note": "Over 34 values, with a standard error of about 0.09. In 15, the form is shallow in r²SCAN, and may ionise in a larger cell. In 34, the form is of a sort that in HSE06 is almost never as stable as charge +1, except in Ga-rich films with no In. In 18, the form leaves a lasting rearrangement of the film. In 5, the form lies over another that a wider search found at its site. In 2, the form relaxes to another structure in HSE06.", "r²SCAN": 1.17, "LAK": 1.28, "HSE06": 1.15}], "agreement": {"all methods": {"on_each_member's_sign": {"agree": 3, "disagree": 0}, "on_each_pair's_order": {"agree": 0, "disagree": 0, "too_close_to_tell": 3}}, "LAK against r²SCAN": {"on_each_member's_sign": {"agree": 3, "disagree": 0}, "on_each_pair's_order": {"agree": 0, "disagree": 0, "too_close_to_tell": 3}, "mean_difference": 0.11, "mean_absolute_difference_as_percent_of_the_mean_size": 9.9, "mean_absolute_difference_in_changes_between_members_as_percent_of_their_mean_size": null}, "HSE06 against r²SCAN": {"on_each_member's_sign": {"agree": 3, "disagree": 0}, "on_each_pair's_order": {"agree": 0, "disagree": 0, "too_close_to_tell": 3}, "mean_difference": -0.02, "mean_absolute_difference_as_percent_of_the_mean_size": 1.8, "mean_absolute_difference_in_changes_between_members_as_percent_of_their_mean_size": null}}}, {"quantity": "the mean over a film of the O 1s shift of the most changed O within 4 Å at charge −1, with the hole, in eV", "methods_and_checks": ["Plane-wave PAW DFT in VASP 6.6.1, with the potentials In_d, Ga_d_GW, Zn, O and H, at 450 eV, in a periodic amorphous cell of about 72 metal atoms, made self-consistent at the one k-point (¼, ¼, ¼). Each run begins with a rough one in PBEsol, which in a charged cell gives a BRMIX warning, as it starts from neutral atoms. Every run is a single point at a structure that r²SCAN relaxed in our DFT code, in a cell that a learned potential had quenched. A defect's structure is a minimum from a search about one site. It needn't be the lowest there, nor its charge the stable one. The cell has one defect for about 100 O, and a uniform background cancels any charge. Its O are matched to the perfect film's by the least movement, which also names any vacant site, and a distance from the defect is from the nearest of that site and its H. r²SCAN and LAK are meta-GGAs, and HSE06 is a screened hybrid. A shift is a core electron's binding energy, as XPS sees it, less its element's mean in the perfect cell. An initial-state shift has no hole, and is that of the depth of r²SCAN's 1s level, for the metals too. A shift with the hole comes from the cost in total energy of taking an electron from one atom's O 1s, In 3d, Ga 2p or Zn 2p shell and out of the cell, while the valence electrons relax, without spin, and the atoms and the other core electrons are held. That cost less the 1s level's depth is set against its mean over eight O, or two atoms of that metal, drawn at random from the perfect cell, and the difference is added to the initial-state shift. A defect's cell is aligned with the perfect one on the levels of the half of the atoms that lie furthest from the defect. The atoms described are any hydroxyl's O, the nearest metal to any H on metal and, where electrons are trapped, the nearby metal or pair of metals whose spheres gain most s electrons in r²SCAN. Beside an H, those must also match the metals that hold the electrons in our DFT code. If that leaves no O or no metal, the most changed one is added, which is that within 4 Å whose 1s level the defect moves most, up or down. In, Ga and Zn count as bonded to O within 2.65, 2.35 and 2.5 Å, and to H within 2.45, 2.2 and 2.25, and H to O within 1.3. An initial-state shift can have the wrong sign beside a defect: in our first 450 or so defects, r²SCAN's hole added 0.4 to 1.0 eV at a hydroxyl, and took 0.3 to 1.0 eV from a metal with trapped electrons, 0.2 ± 0.1 from a hydride's metal and 0.1 ± 0.2 from an O beside a vacancy. Beside a charged defect that was alone, with no free carriers, the shifts would be roughly 0.2 eV higher for each positive charge and lower for each negative one, which can be 100% of them, and that isn't added. The few drawn atoms leave the zero of the shifts with a hole unsure by about 0.04 eV, or 8% of a shift of 0.5 eV. In five defects' cells, a cutoff of 600 eV or four k-points moved r²SCAN's shifts by at most 0.01 eV, or 2% of their mean size. Between gases, such shifts were within about 5% of those of PySCF with all electrons, though each metal had only two or three gases. No larger cell was tried, and no second code has repeated a film. Against hydroxyls' measured O 1s shifts in eight crystalline hydroxides and oxyhydroxides, r²SCAN's were 14% (0.16 eV) off on average, mostly too small, which passes our bar of 25%. LAK's and HSE06's were 12% off. In amorphous InGaZnO₄, ZnGa₂O₄ and ZnAl₂O₄, seven separations of O 1s from a metal's line, less the same in that metal's own oxide, were 92% (0.23 eV) off in r²SCAN, which misses that bar, though the sources themselves scatter by 0.1 to 0.3 eV. The shifts of metal–metal bonds in GaSe and InSe had the right sign and were 33% too small, but are too few for a test. No shift at a vacancy or a hydride was checked. Sites with no such form, which can be most of them, give no value. Two sites that lead to one form count once, and a quantity is over those that have it in all its methods. The methods share their atoms, so they can agree on a difference that is only the sample's scatter."], "members": [{"member": "cooled at 3 K/ps", "note": "Over 31 values, with a standard error of about 0.07. In 31, the form is of a sort that usually isn't the lowest at this charge. In 17, the form leaves a lasting rearrangement of the film.", "r²SCAN": -0.3, "LAK": -0.31, "HSE06": -0.32}, {"member": "cooled at 10 K/ps", "note": "Over 66 values, with a standard error of about 0.06. In 5, the form lies over another that a wider search found at its site. In 66, the form is of a sort that usually isn't the lowest at this charge. In 22, the form leaves a lasting rearrangement of the film. In 3, the form relaxes to another structure in HSE06.", "r²SCAN": -0.31, "LAK": -0.32, "HSE06": -0.32}, {"member": "cooled at 270 K/ps", "note": "Over 32 values, with a standard error of about 0.07. In 9, the form leaves a lasting rearrangement of the film. In 32, the form is of a sort that usually isn't the lowest at this charge. In 1, the form relaxes to another structure in HSE06."}]}, {"quantity": "the mean over a film of the Zn 2p shift of a metal with a share of the trapped electrons at charge −1 (with two electrons trapped on metals), with the hole, in eV", "methods_and_checks": ["Plane-wave PAW DFT in VASP 6.6.1, with the potentials In_d, Ga_d_GW, Zn, O and H, at 450 eV, in a periodic amorphous cell of about 72 metal atoms, made self-consistent at the one k-point (¼, ¼, ¼). Each run begins with a rough one in PBEsol, which in a charged cell gives a BRMIX warning, as it starts from neutral atoms. Every run is a single point at a structure that r²SCAN relaxed in our DFT code, in a cell that a learned potential had quenched. A defect's structure is a minimum from a search about one site. It needn't be the lowest there, nor its charge the stable one. The cell has one defect for about 100 O, and a uniform background cancels any charge. Its O are matched to the perfect film's by the least movement, which also names any vacant site, and a distance from the defect is from the nearest of that site and its H. r²SCAN and LAK are meta-GGAs, and HSE06 is a screened hybrid. A shift is a core electron's binding energy, as XPS sees it, less its element's mean in the perfect cell. An initial-state shift has no hole, and is that of the depth of r²SCAN's 1s level, for the metals too. A shift with the hole comes from the cost in total energy of taking an electron from one atom's O 1s, In 3d, Ga 2p or Zn 2p shell and out of the cell, while the valence electrons relax, without spin, and the atoms and the other core electrons are held. That cost less the 1s level's depth is set against its mean over eight O, or two atoms of that metal, drawn at random from the perfect cell, and the difference is added to the initial-state shift. A defect's cell is aligned with the perfect one on the levels of the half of the atoms that lie furthest from the defect. The atoms described are any hydroxyl's O, the nearest metal to any H on metal and, where electrons are trapped, the nearby metal or pair of metals whose spheres gain most s electrons in r²SCAN. Beside an H, those must also match the metals that hold the electrons in our DFT code. If that leaves no O or no metal, the most changed one is added, which is that within 4 Å whose 1s level the defect moves most, up or down. In, Ga and Zn count as bonded to O within 2.65, 2.35 and 2.5 Å, and to H within 2.45, 2.2 and 2.25, and H to O within 1.3. An initial-state shift can have the wrong sign beside a defect: in our first 450 or so defects, r²SCAN's hole added 0.4 to 1.0 eV at a hydroxyl, and took 0.3 to 1.0 eV from a metal with trapped electrons, 0.2 ± 0.1 from a hydride's metal and 0.1 ± 0.2 from an O beside a vacancy. Beside a charged defect that was alone, with no free carriers, the shifts would be roughly 0.2 eV higher for each positive charge and lower for each negative one, which can be 100% of them, and that isn't added. The few drawn atoms leave the zero of the shifts with a hole unsure by about 0.04 eV, or 8% of a shift of 0.5 eV. In five defects' cells, a cutoff of 600 eV or four k-points moved r²SCAN's shifts by at most 0.01 eV, or 2% of their mean size. Between gases, such shifts were within about 5% of those of PySCF with all electrons, though each metal had only two or three gases. No larger cell was tried, and no second code has repeated a film. Against hydroxyls' measured O 1s shifts in eight crystalline hydroxides and oxyhydroxides, r²SCAN's were 14% (0.16 eV) off on average, mostly too small, which passes our bar of 25%. LAK's and HSE06's were 12% off. In amorphous InGaZnO₄, ZnGa₂O₄ and ZnAl₂O₄, seven separations of O 1s from a metal's line, less the same in that metal's own oxide, were 92% (0.23 eV) off in r²SCAN, which misses that bar, though the sources themselves scatter by 0.1 to 0.3 eV. The shifts of metal–metal bonds in GaSe and InSe had the right sign and were 33% too small, but are too few for a test. No shift at a vacancy or a hydride was checked. Sites with no such form, which can be most of them, give no value. Two sites that lead to one form count once, and a quantity is over those that have it in all its methods. The methods share their atoms, so they can agree on a difference that is only the sample's scatter."], "members": [{"member": "cooled at 3 K/ps", "note": "Over 6 values, with a standard error of about 0.06. In 4, the form leaves a lasting rearrangement of the film. In 6, the form is of a sort that in HSE06 is almost never as stable as charge +1, except in Ga-rich films with no In. In 2, the form is shallow in r²SCAN, and may ionise in a larger cell. In 1, the form lies over another that a wider search found at its site.", "r²SCAN": -0.03, "LAK": -0.09, "HSE06": -0.1}, {"member": "cooled at 10 K/ps", "note": "Over 24 values, with a standard error of about 0.07. In 5, the form lies over another that a wider search found at its site. In 24, the form is of a sort that in HSE06 is almost never as stable as charge +1, except in Ga-rich films with no In. In 10, the form is shallow in r²SCAN, and may ionise in a larger cell. In 13, the form leaves a lasting rearrangement of the film. In 1, the form relaxes to another structure in HSE06.", "r²SCAN": -0.1}, {"member": "cooled at 270 K/ps", "note": "Over 7 values, with a standard error of about 0.15. In 5, the form is shallow in r²SCAN, and may ionise in a larger cell. In 3, the form leaves a lasting rearrangement of the film. In 1, the form lies over another that a wider search found at its site. In 7, the form is of a sort that in HSE06 is almost never as stable as charge +1, except in Ga-rich films with no In.", "r²SCAN": -0.21, "LAK": -0.29, "HSE06": -0.29}]}, {"quantity": "the mean over a film of the Zn 2p shift of the most changed metal within 4 Å at charge +1, with the hole, in eV", "methods_and_checks": ["Plane-wave PAW DFT in VASP 6.6.1, with the potentials In_d, Ga_d_GW, Zn, O and H, at 450 eV, in a periodic amorphous cell of about 72 metal atoms, made self-consistent at the one k-point (¼, ¼, ¼). Each run begins with a rough one in PBEsol, which in a charged cell gives a BRMIX warning, as it starts from neutral atoms. Every run is a single point at a structure that r²SCAN relaxed in our DFT code, in a cell that a learned potential had quenched. A defect's structure is a minimum from a search about one site. It needn't be the lowest there, nor its charge the stable one. The cell has one defect for about 100 O, and a uniform background cancels any charge. Its O are matched to the perfect film's by the least movement, which also names any vacant site, and a distance from the defect is from the nearest of that site and its H. r²SCAN and LAK are meta-GGAs, and HSE06 is a screened hybrid. A shift is a core electron's binding energy, as XPS sees it, less its element's mean in the perfect cell. An initial-state shift has no hole, and is that of the depth of r²SCAN's 1s level, for the metals too. A shift with the hole comes from the cost in total energy of taking an electron from one atom's O 1s, In 3d, Ga 2p or Zn 2p shell and out of the cell, while the valence electrons relax, without spin, and the atoms and the other core electrons are held. That cost less the 1s level's depth is set against its mean over eight O, or two atoms of that metal, drawn at random from the perfect cell, and the difference is added to the initial-state shift. A defect's cell is aligned with the perfect one on the levels of the half of the atoms that lie furthest from the defect. The atoms described are any hydroxyl's O, the nearest metal to any H on metal and, where electrons are trapped, the nearby metal or pair of metals whose spheres gain most s electrons in r²SCAN. Beside an H, those must also match the metals that hold the electrons in our DFT code. If that leaves no O or no metal, the most changed one is added, which is that within 4 Å whose 1s level the defect moves most, up or down. In, Ga and Zn count as bonded to O within 2.65, 2.35 and 2.5 Å, and to H within 2.45, 2.2 and 2.25, and H to O within 1.3. An initial-state shift can have the wrong sign beside a defect: in our first 450 or so defects, r²SCAN's hole added 0.4 to 1.0 eV at a hydroxyl, and took 0.3 to 1.0 eV from a metal with trapped electrons, 0.2 ± 0.1 from a hydride's metal and 0.1 ± 0.2 from an O beside a vacancy. Beside a charged defect that was alone, with no free carriers, the shifts would be roughly 0.2 eV higher for each positive charge and lower for each negative one, which can be 100% of them, and that isn't added. The few drawn atoms leave the zero of the shifts with a hole unsure by about 0.04 eV, or 8% of a shift of 0.5 eV. In five defects' cells, a cutoff of 600 eV or four k-points moved r²SCAN's shifts by at most 0.01 eV, or 2% of their mean size. Between gases, such shifts were within about 5% of those of PySCF with all electrons, though each metal had only two or three gases. No larger cell was tried, and no second code has repeated a film. Against hydroxyls' measured O 1s shifts in eight crystalline hydroxides and oxyhydroxides, r²SCAN's were 14% (0.16 eV) off on average, mostly too small, which passes our bar of 25%. LAK's and HSE06's were 12% off. In amorphous InGaZnO₄, ZnGa₂O₄ and ZnAl₂O₄, seven separations of O 1s from a metal's line, less the same in that metal's own oxide, were 92% (0.23 eV) off in r²SCAN, which misses that bar, though the sources themselves scatter by 0.1 to 0.3 eV. The shifts of metal–metal bonds in GaSe and InSe had the right sign and were 33% too small, but are too few for a test. No shift at a vacancy or a hydride was checked. Sites with no such form, which can be most of them, give no value. Two sites that lead to one form count once, and a quantity is over those that have it in all its methods. The methods share their atoms, so they can agree on a difference that is only the sample's scatter."], "members": [{"member": "cooled at 3 K/ps", "note": "Over 7 values, with a standard error of about 0.13. In 6, the form leaves a lasting rearrangement of the film.", "r²SCAN": 0.21, "LAK": 0.2, "HSE06": 0.22}, {"member": "cooled at 10 K/ps", "note": "Over 27 values, with a standard error of about 0.06. In 8, the form lies over another that a wider search found at its site. In 9, the form leaves a lasting rearrangement of the film. In 1, the form relaxes to another structure in HSE06."}, {"member": "cooled at 270 K/ps", "note": "Over 13 values, with a standard error of about 0.08. In 4, the form lies over another that a wider search found at its site. In 4, the form leaves a lasting rearrangement of the film.", "r²SCAN": 0.43, "LAK": 0.44, "HSE06": 0.45}]}, {"quantity": "the mean over a film of the Zn 2p shift of the nearest metal to an H on metal at charge −1, with the hole, in eV", "methods_and_checks": ["Plane-wave PAW DFT in VASP 6.6.1, with the potentials In_d, Ga_d_GW, Zn, O and H, at 450 eV, in a periodic amorphous cell of about 72 metal atoms, made self-consistent at the one k-point (¼, ¼, ¼). Each run begins with a rough one in PBEsol, which in a charged cell gives a BRMIX warning, as it starts from neutral atoms. Every run is a single point at a structure that r²SCAN relaxed in our DFT code, in a cell that a learned potential had quenched. A defect's structure is a minimum from a search about one site. It needn't be the lowest there, nor its charge the stable one. The cell has one defect for about 100 O, and a uniform background cancels any charge. Its O are matched to the perfect film's by the least movement, which also names any vacant site, and a distance from the defect is from the nearest of that site and its H. r²SCAN and LAK are meta-GGAs, and HSE06 is a screened hybrid. A shift is a core electron's binding energy, as XPS sees it, less its element's mean in the perfect cell. An initial-state shift has no hole, and is that of the depth of r²SCAN's 1s level, for the metals too. A shift with the hole comes from the cost in total energy of taking an electron from one atom's O 1s, In 3d, Ga 2p or Zn 2p shell and out of the cell, while the valence electrons relax, without spin, and the atoms and the other core electrons are held. That cost less the 1s level's depth is set against its mean over eight O, or two atoms of that metal, drawn at random from the perfect cell, and the difference is added to the initial-state shift. A defect's cell is aligned with the perfect one on the levels of the half of the atoms that lie furthest from the defect. The atoms described are any hydroxyl's O, the nearest metal to any H on metal and, where electrons are trapped, the nearby metal or pair of metals whose spheres gain most s electrons in r²SCAN. Beside an H, those must also match the metals that hold the electrons in our DFT code. If that leaves no O or no metal, the most changed one is added, which is that within 4 Å whose 1s level the defect moves most, up or down. In, Ga and Zn count as bonded to O within 2.65, 2.35 and 2.5 Å, and to H within 2.45, 2.2 and 2.25, and H to O within 1.3. An initial-state shift can have the wrong sign beside a defect: in our first 450 or so defects, r²SCAN's hole added 0.4 to 1.0 eV at a hydroxyl, and took 0.3 to 1.0 eV from a metal with trapped electrons, 0.2 ± 0.1 from a hydride's metal and 0.1 ± 0.2 from an O beside a vacancy. Beside a charged defect that was alone, with no free carriers, the shifts would be roughly 0.2 eV higher for each positive charge and lower for each negative one, which can be 100% of them, and that isn't added. The few drawn atoms leave the zero of the shifts with a hole unsure by about 0.04 eV, or 8% of a shift of 0.5 eV. In five defects' cells, a cutoff of 600 eV or four k-points moved r²SCAN's shifts by at most 0.01 eV, or 2% of their mean size. Between gases, such shifts were within about 5% of those of PySCF with all electrons, though each metal had only two or three gases. No larger cell was tried, and no second code has repeated a film. Against hydroxyls' measured O 1s shifts in eight crystalline hydroxides and oxyhydroxides, r²SCAN's were 14% (0.16 eV) off on average, mostly too small, which passes our bar of 25%. LAK's and HSE06's were 12% off. In amorphous InGaZnO₄, ZnGa₂O₄ and ZnAl₂O₄, seven separations of O 1s from a metal's line, less the same in that metal's own oxide, were 92% (0.23 eV) off in r²SCAN, which misses that bar, though the sources themselves scatter by 0.1 to 0.3 eV. The shifts of metal–metal bonds in GaSe and InSe had the right sign and were 33% too small, but are too few for a test. No shift at a vacancy or a hydride was checked. Sites with no such form, which can be most of them, give no value. Two sites that lead to one form count once, and a quantity is over those that have it in all its methods. The methods share their atoms, so they can agree on a difference that is only the sample's scatter."], "members": [{"member": "cooled at 3 K/ps", "note": "Over 16 values, with a standard error of about 0.06. In 8, the form leaves a lasting rearrangement of the film. In 16, the form is of a sort that usually isn't the lowest at this charge.", "r²SCAN": -0.02, "LAK": -0.05, "HSE06": -0.05}, {"member": "cooled at 10 K/ps", "note": "Over 31 values, with a standard error of about 0.04. In 31, the form is of a sort that usually isn't the lowest at this charge. In 9, the form leaves a lasting rearrangement of the film. In 2, the form lies over another that a wider search found at its site.", "r²SCAN": -0.04, "LAK": -0.06, "HSE06": -0.06}, {"member": "cooled at 270 K/ps", "note": "Over 14 values, with a standard error of about 0.09. In 14, the form is of a sort that usually isn't the lowest at this charge. In 5, the form leaves a lasting rearrangement of the film. In 1, the form relaxes to another structure in HSE06.", "r²SCAN": 0.03, "LAK": 0.01, "HSE06": 0.01}], "agreement": {"all methods": {"on_each_member's_sign": {"agree": 0, "disagree": 0, "too_close_to_tell": 3}, "on_each_pair's_order": {"agree": 0, "disagree": 0, "too_close_to_tell": 3}}, "LAK against r²SCAN": {"on_each_member's_sign": {"agree": 0, "disagree": 0, "too_close_to_tell": 3}, "on_each_pair's_order": {"agree": 0, "disagree": 0, "too_close_to_tell": 3}, "mean_difference": -0.0233, "mean_absolute_difference_as_percent_of_the_mean_size": null, "mean_absolute_difference_in_changes_between_members_as_percent_of_their_mean_size": null}, "HSE06 against r²SCAN": {"on_each_member's_sign": {"agree": 0, "disagree": 0, "too_close_to_tell": 3}, "on_each_pair's_order": {"agree": 0, "disagree": 0, "too_close_to_tell": 3}, "mean_difference": -0.0233, "mean_absolute_difference_as_percent_of_the_mean_size": null, "mean_absolute_difference_in_changes_between_members_as_percent_of_their_mean_size": null}}}, {"quantity": "the mean over a film of the change from the perfect film in the mean initial-state shift of the O other than a hydroxyl's within 4 Å of the defect at charge +1, in eV", "methods_and_checks": ["Plane-wave PAW DFT in VASP 6.6.1, with the potentials In_d, Ga_d_GW, Zn, O and H, at 450 eV, in a periodic amorphous cell of about 72 metal atoms, made self-consistent at the one k-point (¼, ¼, ¼). Each run begins with a rough one in PBEsol, which in a charged cell gives a BRMIX warning, as it starts from neutral atoms. Every run is a single point at a structure that r²SCAN relaxed in our DFT code, in a cell that a learned potential had quenched. A defect's structure is a minimum from a search about one site. It needn't be the lowest there, nor its charge the stable one. The cell has one defect for about 100 O, and a uniform background cancels any charge. Its O are matched to the perfect film's by the least movement, which also names any vacant site, and a distance from the defect is from the nearest of that site and its H. r²SCAN and LAK are meta-GGAs, and HSE06 is a screened hybrid. A shift is a core electron's binding energy, as XPS sees it, less its element's mean in the perfect cell. An initial-state shift has no hole, and is that of the depth of r²SCAN's 1s level, for the metals too. A shift with the hole comes from the cost in total energy of taking an electron from one atom's O 1s, In 3d, Ga 2p or Zn 2p shell and out of the cell, while the valence electrons relax, without spin, and the atoms and the other core electrons are held. That cost less the 1s level's depth is set against its mean over eight O, or two atoms of that metal, drawn at random from the perfect cell, and the difference is added to the initial-state shift. A defect's cell is aligned with the perfect one on the levels of the half of the atoms that lie furthest from the defect. The atoms described are any hydroxyl's O, the nearest metal to any H on metal and, where electrons are trapped, the nearby metal or pair of metals whose spheres gain most s electrons in r²SCAN. Beside an H, those must also match the metals that hold the electrons in our DFT code. If that leaves no O or no metal, the most changed one is added, which is that within 4 Å whose 1s level the defect moves most, up or down. In, Ga and Zn count as bonded to O within 2.65, 2.35 and 2.5 Å, and to H within 2.45, 2.2 and 2.25, and H to O within 1.3. An initial-state shift can have the wrong sign beside a defect: in our first 450 or so defects, r²SCAN's hole added 0.4 to 1.0 eV at a hydroxyl, and took 0.3 to 1.0 eV from a metal with trapped electrons, 0.2 ± 0.1 from a hydride's metal and 0.1 ± 0.2 from an O beside a vacancy. Beside a charged defect that was alone, with no free carriers, the shifts would be roughly 0.2 eV higher for each positive charge and lower for each negative one, which can be 100% of them, and that isn't added. The few drawn atoms leave the zero of the shifts with a hole unsure by about 0.04 eV, or 8% of a shift of 0.5 eV. In five defects' cells, a cutoff of 600 eV or four k-points moved r²SCAN's shifts by at most 0.01 eV, or 2% of their mean size. Between gases, such shifts were within about 5% of those of PySCF with all electrons, though each metal had only two or three gases. No larger cell was tried, and no second code has repeated a film. Against hydroxyls' measured O 1s shifts in eight crystalline hydroxides and oxyhydroxides, r²SCAN's were 14% (0.16 eV) off on average, mostly too small, which passes our bar of 25%. LAK's and HSE06's were 12% off. In amorphous InGaZnO₄, ZnGa₂O₄ and ZnAl₂O₄, seven separations of O 1s from a metal's line, less the same in that metal's own oxide, were 92% (0.23 eV) off in r²SCAN, which misses that bar, though the sources themselves scatter by 0.1 to 0.3 eV. The shifts of metal–metal bonds in GaSe and InSe had the right sign and were 33% too small, but are too few for a test. No shift at a vacancy or a hydride was checked. Sites with no such form, which can be most of them, give no value. Two sites that lead to one form count once, and a quantity is over those that have it in all its methods. The methods share their atoms, so they can agree on a difference that is only the sample's scatter."], "members": [{"member": "cooled at 3 K/ps", "note": "Over 33 values, with a standard error of about 0.01. In 12, the form leaves a lasting rearrangement of the film. In 5, the form lies over another that a wider search found at its site.", "r²SCAN": 0.07}, {"member": "cooled at 10 K/ps", "note": "Over 66 values, with a standard error of about 0.01. In 13, the form lies over another that a wider search found at its site. In 21, the form leaves a lasting rearrangement of the film. In 1, the form relaxes to another structure in HSE06.", "r²SCAN": 0.08}, {"member": "cooled at 270 K/ps", "note": "Over 36 values, with a standard error of about 0.01. In 8, the form lies over another that a wider search found at its site. In 10, the form leaves a lasting rearrangement of the film.", "r²SCAN": 0.11}]}, {"quantity": "the mean over a film of the change from the perfect film in the mean initial-state shift of the O other than a hydroxyl's within 4 Å of the defect at charge −1 (with two electrons trapped on metals), in eV", "methods_and_checks": ["Plane-wave PAW DFT in VASP 6.6.1, with the potentials In_d, Ga_d_GW, Zn, O and H, at 450 eV, in a periodic amorphous cell of about 72 metal atoms, made self-consistent at the one k-point (¼, ¼, ¼). Each run begins with a rough one in PBEsol, which in a charged cell gives a BRMIX warning, as it starts from neutral atoms. Every run is a single point at a structure that r²SCAN relaxed in our DFT code, in a cell that a learned potential had quenched. A defect's structure is a minimum from a search about one site. It needn't be the lowest there, nor its charge the stable one. The cell has one defect for about 100 O, and a uniform background cancels any charge. Its O are matched to the perfect film's by the least movement, which also names any vacant site, and a distance from the defect is from the nearest of that site and its H. r²SCAN and LAK are meta-GGAs, and HSE06 is a screened hybrid. A shift is a core electron's binding energy, as XPS sees it, less its element's mean in the perfect cell. An initial-state shift has no hole, and is that of the depth of r²SCAN's 1s level, for the metals too. A shift with the hole comes from the cost in total energy of taking an electron from one atom's O 1s, In 3d, Ga 2p or Zn 2p shell and out of the cell, while the valence electrons relax, without spin, and the atoms and the other core electrons are held. That cost less the 1s level's depth is set against its mean over eight O, or two atoms of that metal, drawn at random from the perfect cell, and the difference is added to the initial-state shift. A defect's cell is aligned with the perfect one on the levels of the half of the atoms that lie furthest from the defect. The atoms described are any hydroxyl's O, the nearest metal to any H on metal and, where electrons are trapped, the nearby metal or pair of metals whose spheres gain most s electrons in r²SCAN. Beside an H, those must also match the metals that hold the electrons in our DFT code. If that leaves no O or no metal, the most changed one is added, which is that within 4 Å whose 1s level the defect moves most, up or down. In, Ga and Zn count as bonded to O within 2.65, 2.35 and 2.5 Å, and to H within 2.45, 2.2 and 2.25, and H to O within 1.3. An initial-state shift can have the wrong sign beside a defect: in our first 450 or so defects, r²SCAN's hole added 0.4 to 1.0 eV at a hydroxyl, and took 0.3 to 1.0 eV from a metal with trapped electrons, 0.2 ± 0.1 from a hydride's metal and 0.1 ± 0.2 from an O beside a vacancy. Beside a charged defect that was alone, with no free carriers, the shifts would be roughly 0.2 eV higher for each positive charge and lower for each negative one, which can be 100% of them, and that isn't added. The few drawn atoms leave the zero of the shifts with a hole unsure by about 0.04 eV, or 8% of a shift of 0.5 eV. In five defects' cells, a cutoff of 600 eV or four k-points moved r²SCAN's shifts by at most 0.01 eV, or 2% of their mean size. Between gases, such shifts were within about 5% of those of PySCF with all electrons, though each metal had only two or three gases. No larger cell was tried, and no second code has repeated a film. Against hydroxyls' measured O 1s shifts in eight crystalline hydroxides and oxyhydroxides, r²SCAN's were 14% (0.16 eV) off on average, mostly too small, which passes our bar of 25%. LAK's and HSE06's were 12% off. In amorphous InGaZnO₄, ZnGa₂O₄ and ZnAl₂O₄, seven separations of O 1s from a metal's line, less the same in that metal's own oxide, were 92% (0.23 eV) off in r²SCAN, which misses that bar, though the sources themselves scatter by 0.1 to 0.3 eV. The shifts of metal–metal bonds in GaSe and InSe had the right sign and were 33% too small, but are too few for a test. No shift at a vacancy or a hydride was checked. Sites with no such form, which can be most of them, give no value. Two sites that lead to one form count once, and a quantity is over those that have it in all its methods. The methods share their atoms, so they can agree on a difference that is only the sample's scatter."], "members": [{"member": "cooled at 3 K/ps", "note": "Over 33 values, with a standard error of about 0.02. In 20, the form leaves a lasting rearrangement of the film. In 33, the form is of a sort that in HSE06 is almost never as stable as charge +1, except in Ga-rich films with no In. In 16, the form is shallow in r²SCAN, and may ionise in a larger cell. In 7, the form lies over another that a wider search found at its site. In 1, the form relaxes to another structure in HSE06.", "r²SCAN": -0.03}, {"member": "cooled at 10 K/ps", "note": "Over 64 values, with a standard error of about 0.01. In 30, the form is shallow in r²SCAN, and may ionise in a larger cell. In 41, the form leaves a lasting rearrangement of the film. In 15, the form lies over another that a wider search found at its site. In 64, the form is of a sort that in HSE06 is almost never as stable as charge +1, except in Ga-rich films with no In. In 4, the form relaxes to another structure in HSE06.", "r²SCAN": -0.05}, {"member": "cooled at 270 K/ps", "note": "Over 34 values, with a standard error of about 0.02. In 15, the form is shallow in r²SCAN, and may ionise in a larger cell. In 34, the form is of a sort that in HSE06 is almost never as stable as charge +1, except in Ga-rich films with no In. In 18, the form leaves a lasting rearrangement of the film. In 5, the form lies over another that a wider search found at its site. In 2, the form relaxes to another structure in HSE06.", "r²SCAN": -0.05}]}, {"quantity": "the mean over a film of the change from the perfect film in the mean initial-state shift of the O within 4 Å of the defect at charge −1, in eV", "methods_and_checks": ["Plane-wave PAW DFT in VASP 6.6.1, with the potentials In_d, Ga_d_GW, Zn, O and H, at 450 eV, in a periodic amorphous cell of about 72 metal atoms, made self-consistent at the one k-point (¼, ¼, ¼). Each run begins with a rough one in PBEsol, which in a charged cell gives a BRMIX warning, as it starts from neutral atoms. Every run is a single point at a structure that r²SCAN relaxed in our DFT code, in a cell that a learned potential had quenched. A defect's structure is a minimum from a search about one site. It needn't be the lowest there, nor its charge the stable one. The cell has one defect for about 100 O, and a uniform background cancels any charge. Its O are matched to the perfect film's by the least movement, which also names any vacant site, and a distance from the defect is from the nearest of that site and its H. r²SCAN and LAK are meta-GGAs, and HSE06 is a screened hybrid. A shift is a core electron's binding energy, as XPS sees it, less its element's mean in the perfect cell. An initial-state shift has no hole, and is that of the depth of r²SCAN's 1s level, for the metals too. A shift with the hole comes from the cost in total energy of taking an electron from one atom's O 1s, In 3d, Ga 2p or Zn 2p shell and out of the cell, while the valence electrons relax, without spin, and the atoms and the other core electrons are held. That cost less the 1s level's depth is set against its mean over eight O, or two atoms of that metal, drawn at random from the perfect cell, and the difference is added to the initial-state shift. A defect's cell is aligned with the perfect one on the levels of the half of the atoms that lie furthest from the defect. The atoms described are any hydroxyl's O, the nearest metal to any H on metal and, where electrons are trapped, the nearby metal or pair of metals whose spheres gain most s electrons in r²SCAN. Beside an H, those must also match the metals that hold the electrons in our DFT code. If that leaves no O or no metal, the most changed one is added, which is that within 4 Å whose 1s level the defect moves most, up or down. In, Ga and Zn count as bonded to O within 2.65, 2.35 and 2.5 Å, and to H within 2.45, 2.2 and 2.25, and H to O within 1.3. An initial-state shift can have the wrong sign beside a defect: in our first 450 or so defects, r²SCAN's hole added 0.4 to 1.0 eV at a hydroxyl, and took 0.3 to 1.0 eV from a metal with trapped electrons, 0.2 ± 0.1 from a hydride's metal and 0.1 ± 0.2 from an O beside a vacancy. Beside a charged defect that was alone, with no free carriers, the shifts would be roughly 0.2 eV higher for each positive charge and lower for each negative one, which can be 100% of them, and that isn't added. The few drawn atoms leave the zero of the shifts with a hole unsure by about 0.04 eV, or 8% of a shift of 0.5 eV. In five defects' cells, a cutoff of 600 eV or four k-points moved r²SCAN's shifts by at most 0.01 eV, or 2% of their mean size. Between gases, such shifts were within about 5% of those of PySCF with all electrons, though each metal had only two or three gases. No larger cell was tried, and no second code has repeated a film. Against hydroxyls' measured O 1s shifts in eight crystalline hydroxides and oxyhydroxides, r²SCAN's were 14% (0.16 eV) off on average, mostly too small, which passes our bar of 25%. LAK's and HSE06's were 12% off. In amorphous InGaZnO₄, ZnGa₂O₄ and ZnAl₂O₄, seven separations of O 1s from a metal's line, less the same in that metal's own oxide, were 92% (0.23 eV) off in r²SCAN, which misses that bar, though the sources themselves scatter by 0.1 to 0.3 eV. The shifts of metal–metal bonds in GaSe and InSe had the right sign and were 33% too small, but are too few for a test. No shift at a vacancy or a hydride was checked. Sites with no such form, which can be most of them, give no value. Two sites that lead to one form count once, and a quantity is over those that have it in all its methods. The methods share their atoms, so they can agree on a difference that is only the sample's scatter."], "members": [{"member": "cooled at 3 K/ps", "note": "Over 31 values, with a standard error of about 0.02. In 31, the form is of a sort that usually isn't the lowest at this charge. In 17, the form leaves a lasting rearrangement of the film.", "r²SCAN": -0.09}, {"member": "cooled at 10 K/ps", "note": "Over 66 values, with a standard error of about 0.01. In 5, the form lies over another that a wider search found at its site. In 66, the form is of a sort that usually isn't the lowest at this charge. In 22, the form leaves a lasting rearrangement of the film. In 3, the form relaxes to another structure in HSE06."}, {"member": "cooled at 270 K/ps", "note": "Over 32 values, with a standard error of about 0.02. In 9, the form leaves a lasting rearrangement of the film. In 32, the form is of a sort that usually isn't the lowest at this charge. In 1, the form relaxes to another structure in HSE06."}]}, {"quantity": "the mean over a film of the change from the perfect film in the number of the cell's O other than a hydroxyl's with an initial-state shift of over +0.8 eV at charge +1", "methods_and_checks": ["Plane-wave PAW DFT in VASP 6.6.1, with the potentials In_d, Ga_d_GW, Zn, O and H, at 450 eV, in a periodic amorphous cell of about 72 metal atoms, made self-consistent at the one k-point (¼, ¼, ¼). Each run begins with a rough one in PBEsol, which in a charged cell gives a BRMIX warning, as it starts from neutral atoms. Every run is a single point at a structure that r²SCAN relaxed in our DFT code, in a cell that a learned potential had quenched. A defect's structure is a minimum from a search about one site. It needn't be the lowest there, nor its charge the stable one. The cell has one defect for about 100 O, and a uniform background cancels any charge. Its O are matched to the perfect film's by the least movement, which also names any vacant site, and a distance from the defect is from the nearest of that site and its H. r²SCAN and LAK are meta-GGAs, and HSE06 is a screened hybrid. A shift is a core electron's binding energy, as XPS sees it, less its element's mean in the perfect cell. An initial-state shift has no hole, and is that of the depth of r²SCAN's 1s level, for the metals too. A shift with the hole comes from the cost in total energy of taking an electron from one atom's O 1s, In 3d, Ga 2p or Zn 2p shell and out of the cell, while the valence electrons relax, without spin, and the atoms and the other core electrons are held. That cost less the 1s level's depth is set against its mean over eight O, or two atoms of that metal, drawn at random from the perfect cell, and the difference is added to the initial-state shift. A defect's cell is aligned with the perfect one on the levels of the half of the atoms that lie furthest from the defect. The atoms described are any hydroxyl's O, the nearest metal to any H on metal and, where electrons are trapped, the nearby metal or pair of metals whose spheres gain most s electrons in r²SCAN. Beside an H, those must also match the metals that hold the electrons in our DFT code. If that leaves no O or no metal, the most changed one is added, which is that within 4 Å whose 1s level the defect moves most, up or down. In, Ga and Zn count as bonded to O within 2.65, 2.35 and 2.5 Å, and to H within 2.45, 2.2 and 2.25, and H to O within 1.3. An initial-state shift can have the wrong sign beside a defect: in our first 450 or so defects, r²SCAN's hole added 0.4 to 1.0 eV at a hydroxyl, and took 0.3 to 1.0 eV from a metal with trapped electrons, 0.2 ± 0.1 from a hydride's metal and 0.1 ± 0.2 from an O beside a vacancy. Beside a charged defect that was alone, with no free carriers, the shifts would be roughly 0.2 eV higher for each positive charge and lower for each negative one, which can be 100% of them, and that isn't added. The few drawn atoms leave the zero of the shifts with a hole unsure by about 0.04 eV, or 8% of a shift of 0.5 eV. In five defects' cells, a cutoff of 600 eV or four k-points moved r²SCAN's shifts by at most 0.01 eV, or 2% of their mean size. Between gases, such shifts were within about 5% of those of PySCF with all electrons, though each metal had only two or three gases. No larger cell was tried, and no second code has repeated a film. Against hydroxyls' measured O 1s shifts in eight crystalline hydroxides and oxyhydroxides, r²SCAN's were 14% (0.16 eV) off on average, mostly too small, which passes our bar of 25%. LAK's and HSE06's were 12% off. In amorphous InGaZnO₄, ZnGa₂O₄ and ZnAl₂O₄, seven separations of O 1s from a metal's line, less the same in that metal's own oxide, were 92% (0.23 eV) off in r²SCAN, which misses that bar, though the sources themselves scatter by 0.1 to 0.3 eV. The shifts of metal–metal bonds in GaSe and InSe had the right sign and were 33% too small, but are too few for a test. No shift at a vacancy or a hydride was checked. Sites with no such form, which can be most of them, give no value. Two sites that lead to one form count once, and a quantity is over those that have it in all its methods. The methods share their atoms, so they can agree on a difference that is only the sample's scatter."], "members": [{"member": "cooled at 3 K/ps", "note": "Over 33 values, with a standard error of about 0.19. In 12, the form leaves a lasting rearrangement of the film. In 5, the form lies over another that a wider search found at its site.", "r²SCAN": 0.27}, {"member": "cooled at 10 K/ps", "note": "Over 66 values, with a standard error of about 0.11. In 13, the form lies over another that a wider search found at its site. In 21, the form leaves a lasting rearrangement of the film. In 1, the form relaxes to another structure in HSE06.", "r²SCAN": 0.42}, {"member": "cooled at 270 K/ps", "note": "Over 36 values, with a standard error of about 0.19. In 8, the form lies over another that a wider search found at its site. In 10, the form leaves a lasting rearrangement of the film."}]}, {"quantity": "the mean over a film of the change from the perfect film in the number of the cell's O other than a hydroxyl's with an initial-state shift of over +0.8 eV at charge −1 (with two electrons trapped on metals)", "methods_and_checks": ["Plane-wave PAW DFT in VASP 6.6.1, with the potentials In_d, Ga_d_GW, Zn, O and H, at 450 eV, in a periodic amorphous cell of about 72 metal atoms, made self-consistent at the one k-point (¼, ¼, ¼). Each run begins with a rough one in PBEsol, which in a charged cell gives a BRMIX warning, as it starts from neutral atoms. Every run is a single point at a structure that r²SCAN relaxed in our DFT code, in a cell that a learned potential had quenched. A defect's structure is a minimum from a search about one site. It needn't be the lowest there, nor its charge the stable one. The cell has one defect for about 100 O, and a uniform background cancels any charge. Its O are matched to the perfect film's by the least movement, which also names any vacant site, and a distance from the defect is from the nearest of that site and its H. r²SCAN and LAK are meta-GGAs, and HSE06 is a screened hybrid. A shift is a core electron's binding energy, as XPS sees it, less its element's mean in the perfect cell. An initial-state shift has no hole, and is that of the depth of r²SCAN's 1s level, for the metals too. A shift with the hole comes from the cost in total energy of taking an electron from one atom's O 1s, In 3d, Ga 2p or Zn 2p shell and out of the cell, while the valence electrons relax, without spin, and the atoms and the other core electrons are held. That cost less the 1s level's depth is set against its mean over eight O, or two atoms of that metal, drawn at random from the perfect cell, and the difference is added to the initial-state shift. A defect's cell is aligned with the perfect one on the levels of the half of the atoms that lie furthest from the defect. The atoms described are any hydroxyl's O, the nearest metal to any H on metal and, where electrons are trapped, the nearby metal or pair of metals whose spheres gain most s electrons in r²SCAN. Beside an H, those must also match the metals that hold the electrons in our DFT code. If that leaves no O or no metal, the most changed one is added, which is that within 4 Å whose 1s level the defect moves most, up or down. In, Ga and Zn count as bonded to O within 2.65, 2.35 and 2.5 Å, and to H within 2.45, 2.2 and 2.25, and H to O within 1.3. An initial-state shift can have the wrong sign beside a defect: in our first 450 or so defects, r²SCAN's hole added 0.4 to 1.0 eV at a hydroxyl, and took 0.3 to 1.0 eV from a metal with trapped electrons, 0.2 ± 0.1 from a hydride's metal and 0.1 ± 0.2 from an O beside a vacancy. Beside a charged defect that was alone, with no free carriers, the shifts would be roughly 0.2 eV higher for each positive charge and lower for each negative one, which can be 100% of them, and that isn't added. The few drawn atoms leave the zero of the shifts with a hole unsure by about 0.04 eV, or 8% of a shift of 0.5 eV. In five defects' cells, a cutoff of 600 eV or four k-points moved r²SCAN's shifts by at most 0.01 eV, or 2% of their mean size. Between gases, such shifts were within about 5% of those of PySCF with all electrons, though each metal had only two or three gases. No larger cell was tried, and no second code has repeated a film. Against hydroxyls' measured O 1s shifts in eight crystalline hydroxides and oxyhydroxides, r²SCAN's were 14% (0.16 eV) off on average, mostly too small, which passes our bar of 25%. LAK's and HSE06's were 12% off. In amorphous InGaZnO₄, ZnGa₂O₄ and ZnAl₂O₄, seven separations of O 1s from a metal's line, less the same in that metal's own oxide, were 92% (0.23 eV) off in r²SCAN, which misses that bar, though the sources themselves scatter by 0.1 to 0.3 eV. The shifts of metal–metal bonds in GaSe and InSe had the right sign and were 33% too small, but are too few for a test. No shift at a vacancy or a hydride was checked. Sites with no such form, which can be most of them, give no value. Two sites that lead to one form count once, and a quantity is over those that have it in all its methods. The methods share their atoms, so they can agree on a difference that is only the sample's scatter."], "members": [{"member": "cooled at 3 K/ps", "note": "Over 33 values, with a standard error of about 0.20. In 20, the form leaves a lasting rearrangement of the film. In 33, the form is of a sort that in HSE06 is almost never as stable as charge +1, except in Ga-rich films with no In. In 16, the form is shallow in r²SCAN, and may ionise in a larger cell. In 7, the form lies over another that a wider search found at its site. In 1, the form relaxes to another structure in HSE06.", "r²SCAN": -0.18}, {"member": "cooled at 10 K/ps", "note": "Over 64 values, with a standard error of about 0.12. In 30, the form is shallow in r²SCAN, and may ionise in a larger cell. In 41, the form leaves a lasting rearrangement of the film. In 15, the form lies over another that a wider search found at its site. In 64, the form is of a sort that in HSE06 is almost never as stable as charge +1, except in Ga-rich films with no In. In 4, the form relaxes to another structure in HSE06.", "r²SCAN": -0.05}, {"member": "cooled at 270 K/ps", "note": "Over 34 values, with a standard error of about 0.24. In 15, the form is shallow in r²SCAN, and may ionise in a larger cell. In 34, the form is of a sort that in HSE06 is almost never as stable as charge +1, except in Ga-rich films with no In. In 18, the form leaves a lasting rearrangement of the film. In 5, the form lies over another that a wider search found at its site. In 2, the form relaxes to another structure in HSE06.", "r²SCAN": -0.79}]}, {"quantity": "the mean over a film of the change from the perfect film in the number of the cell's O with an initial-state shift of over +0.8 eV at charge −1", "methods_and_checks": ["Plane-wave PAW DFT in VASP 6.6.1, with the potentials In_d, Ga_d_GW, Zn, O and H, at 450 eV, in a periodic amorphous cell of about 72 metal atoms, made self-consistent at the one k-point (¼, ¼, ¼). Each run begins with a rough one in PBEsol, which in a charged cell gives a BRMIX warning, as it starts from neutral atoms. Every run is a single point at a structure that r²SCAN relaxed in our DFT code, in a cell that a learned potential had quenched. A defect's structure is a minimum from a search about one site. It needn't be the lowest there, nor its charge the stable one. The cell has one defect for about 100 O, and a uniform background cancels any charge. Its O are matched to the perfect film's by the least movement, which also names any vacant site, and a distance from the defect is from the nearest of that site and its H. r²SCAN and LAK are meta-GGAs, and HSE06 is a screened hybrid. A shift is a core electron's binding energy, as XPS sees it, less its element's mean in the perfect cell. An initial-state shift has no hole, and is that of the depth of r²SCAN's 1s level, for the metals too. A shift with the hole comes from the cost in total energy of taking an electron from one atom's O 1s, In 3d, Ga 2p or Zn 2p shell and out of the cell, while the valence electrons relax, without spin, and the atoms and the other core electrons are held. That cost less the 1s level's depth is set against its mean over eight O, or two atoms of that metal, drawn at random from the perfect cell, and the difference is added to the initial-state shift. A defect's cell is aligned with the perfect one on the levels of the half of the atoms that lie furthest from the defect. The atoms described are any hydroxyl's O, the nearest metal to any H on metal and, where electrons are trapped, the nearby metal or pair of metals whose spheres gain most s electrons in r²SCAN. Beside an H, those must also match the metals that hold the electrons in our DFT code. If that leaves no O or no metal, the most changed one is added, which is that within 4 Å whose 1s level the defect moves most, up or down. In, Ga and Zn count as bonded to O within 2.65, 2.35 and 2.5 Å, and to H within 2.45, 2.2 and 2.25, and H to O within 1.3. An initial-state shift can have the wrong sign beside a defect: in our first 450 or so defects, r²SCAN's hole added 0.4 to 1.0 eV at a hydroxyl, and took 0.3 to 1.0 eV from a metal with trapped electrons, 0.2 ± 0.1 from a hydride's metal and 0.1 ± 0.2 from an O beside a vacancy. Beside a charged defect that was alone, with no free carriers, the shifts would be roughly 0.2 eV higher for each positive charge and lower for each negative one, which can be 100% of them, and that isn't added. The few drawn atoms leave the zero of the shifts with a hole unsure by about 0.04 eV, or 8% of a shift of 0.5 eV. In five defects' cells, a cutoff of 600 eV or four k-points moved r²SCAN's shifts by at most 0.01 eV, or 2% of their mean size. Between gases, such shifts were within about 5% of those of PySCF with all electrons, though each metal had only two or three gases. No larger cell was tried, and no second code has repeated a film. Against hydroxyls' measured O 1s shifts in eight crystalline hydroxides and oxyhydroxides, r²SCAN's were 14% (0.16 eV) off on average, mostly too small, which passes our bar of 25%. LAK's and HSE06's were 12% off. In amorphous InGaZnO₄, ZnGa₂O₄ and ZnAl₂O₄, seven separations of O 1s from a metal's line, less the same in that metal's own oxide, were 92% (0.23 eV) off in r²SCAN, which misses that bar, though the sources themselves scatter by 0.1 to 0.3 eV. The shifts of metal–metal bonds in GaSe and InSe had the right sign and were 33% too small, but are too few for a test. No shift at a vacancy or a hydride was checked. Sites with no such form, which can be most of them, give no value. Two sites that lead to one form count once, and a quantity is over those that have it in all its methods. The methods share their atoms, so they can agree on a difference that is only the sample's scatter."], "members": [{"member": "cooled at 3 K/ps", "note": "Over 31 values, with a standard error of about 0.19. In 31, the form is of a sort that usually isn't the lowest at this charge. In 17, the form leaves a lasting rearrangement of the film.", "r²SCAN": -0.32}, {"member": "cooled at 10 K/ps", "note": "Over 66 values, with a standard error of about 0.10. In 5, the form lies over another that a wider search found at its site. In 66, the form is of a sort that usually isn't the lowest at this charge. In 22, the form leaves a lasting rearrangement of the film. In 3, the form relaxes to another structure in HSE06.", "r²SCAN": -0.03}, {"member": "cooled at 270 K/ps", "note": "Over 32 values, with a standard error of about 0.27. In 9, the form leaves a lasting rearrangement of the film. In 32, the form is of a sort that usually isn't the lowest at this charge. In 1, the form relaxes to another structure in HSE06."}]}]}